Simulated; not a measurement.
{"formula": "Sc2RuIr3Si4", "space_group": "P-4m2", "property": "relaxed structure and formation energy", "method": {"name": "r²SCAN", "program": "dft", "known_error": "On alloys and other crystals with few anions or none in our tests, it missed measured formation enthalpies by 0.05 eV per atom and volumes by 1.5% on average. Its competing phases and elements may have used any of our builds. Put on one zero, their energies agreed within 0.13 meV per atom in nine of ten, but about one magnetic run in fifty ended in another state."}, "notes": ["A learned potential took the relaxation's first steps, and DFT finished it. No distortion of lower symmetry was looked for, except any that an order of spins or orbitals brings, so the crystal may be unstable against one.", "The values with spin–orbit coupling rest on a further run, with no atom moved. All the others leave it out.", "The hull is built from a list of measured and predicted phases of these elements, in the same method. Most of those were relaxed by a learned potential and then loosely by DFT, which in a few left the potential's cell as it was.", "In our tests the cohesive energies of 22 transition metals missed by 0.4 eV per atom on average, and a compound carries its elements' errors in proportion.", "The states at the Fermi level are averaged over about 0.1 eV.", "A label such as Ir1 counts that element's sites, in the structure's order.", "The formation energy is relative to hcp Sc (ferromagnetic in r²SCAN, unlike the real metal; the moments lower that metal by about 40 meV per Sc atom), hcp Ru, fcc Ir and diamond Si.", "Our list of phases has no other structure of this formula, so none was compared."], "values": {"formation_energy_eV_per_atom": -0.977, "energy_above_hull_meV_per_atom": 58, "cohesive_energy_eV_per_atom": 6.42, "band_gap_eV": 0.0, "states_at_fermi_level_per_eV_per_atom": 0.49, "unenhanced_sommerfeld_coefficient_mJ_per_K2_per_mol_of_atoms": 1.17, "density_g_per_cm3": 9.24, "volume_Å3_per_atom": 15.82, "magnetic_order": "none", "formation_energy_with_spin_orbit_eV_per_atom": -0.97, "band_gap_with_spin_orbit_eV": 0.0, "states_at_fermi_level_with_spin_orbit_per_eV_per_atom": 0.49, "dimensions_of_bonding": 3, "is_polar": false, "nearest_neighbours_Å": {"Ir–Si": 2.32, "Ru–Si": 2.37, "Sc–Si": 3.1}, "neighbours": {"Sc": "8 Si (4 at 3.10 and 4 at 3.15 Å), 6 Ir at 3.11 Å and 2 Ru at 3.11 Å", "Ru": "4 Si at 2.37 Å, 4 Ir at 2.88 Å and 4 Sc at 3.11 Å [distorted cuboctahedron]", "Ir1": "4 Si at 2.37 Å, 4 Ru at 2.88 Å and 4 Sc at 3.11 Å [distorted cuboctahedron]", "Ir2": "5 Si (1 at 2.32 and 4 at 2.39 Å) and 4 Sc at 3.11 Å", "Si1 and Si2": "4 Ir at 2.39 Å, 4 Si at 2.88 Å and 4 Sc at 3.15 Å", "Si3": "3 Ir (1 at 2.32 and 2 at 2.37 Å), 2 Ru at 2.37 Å and 4 Sc at 3.10 Å"}, "shortest_distances_of_other_pairs_Å": {"Ir–Ir": 3.8}, "lowest_mixture_of_other_formulas": [{"formula": "Sc4Ir7Si6", "space_group": "Im-3m", "share_of_atoms": 0.567, "formation_energy_eV_per_atom": -1.129, "structure_is_from": "the Materials Project"}, {"formula": "ScIrSi", "space_group": "Pnma", "share_of_atoms": 0.2, "formation_energy_eV_per_atom": -1.234, "structure_is_from": "the Materials Project"}, {"formula": "Ru2Si3", "space_group": "Pbcn", "share_of_atoms": 0.167, "formation_energy_eV_per_atom": -0.623, "structure_is_from": "the Materials Project"}, {"formula": "RuSi", "space_group": "P2_13", "share_of_atoms": 0.067, "formation_energy_eV_per_atom": -0.66, "structure_is_from": "the Materials Project"}], "energy_above_that_mixture_meV_per_atom": 58}, "structure": {"cell": {"a": 4.076, "c": 9.52}, "sites": [["Sc", "2g", 0, 0.5, 0.2473], ["Ru", "1a", 0, 0, 0], ["Ir", "1b", 0.5, 0.5, 0], ["Ir", "2g", 0, 0.5, 0.6304], ["Si", "1c", 0.5, 0.5, 0.5], ["Si", "1d", 0, 0, 0.5], ["Si", "2g", 0, 0.5, 0.8738]], "relaxed_in": "r²SCAN", "before_relaxation": {"source": "a calculated one from the Alexandria database", "space_group": "P-4m2", "cell": {"a": 4.102, "c": 9.564}, "sites": [["Sc", "2g", 0, 0.5, 0.2495], ["Ru", "1a", 0, 0, 0], ["Ir", "1b", 0.5, 0.5, 0], ["Ir", "2g", 0, 0.5, 0.63], ["Si", "1c", 0.5, 0.5, 0.5], ["Si", "1d", 0, 0, 0.5], ["Si", "2g", 0, 0.5, 0.8734]]}}, "notes_on_the_results": {"notes": ["No lower state came from starting with parallel or opposed spins."]}, "run_times": {"relaxation_and_ground_state": ["The learned potential PET-MAD, first guess at the structure, which DFT may not use (10 atoms): 11 s on 4 vCPUs (AMD EPYC).", "r²SCAN single point, 10 runs: from 7 s (10 atoms, 216 k-points, light settings) to 37 s (20 atoms, 98 k-points, spin-polarised, light settings) on 4 vCPUs, summing to 2.9 min.", "r²SCAN single point, 2 runs (20 atoms, 108 k-points, spin-polarised, light settings): 18 to 19 s each on 16 vCPUs (AMD EPYC).", "r²SCAN relaxation (10 atoms, 256 k-points, 6 steps): 22 s on 16 vCPUs (Intel Xeon).", "r²SCAN single point with band energies (10 atoms, 294 k-points, bands at 148 k-points): 12 s on 16 vCPUs (AMD EPYC).", "r²SCAN single point with density of states (10 atoms, 147 k-points, 1,176-point k-mesh for the density of states): 16 s on 4 vCPUs (Intel Xeon).", "r²SCAN+SOC single point with density of states (10 atoms, 147 k-points, 1,176-point k-mesh for the density of states): 13 s on 16 vCPUs (AMD EPYC).", "Together these used 36 vCPU-minutes."]}}